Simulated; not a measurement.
{"formula": "Mg5CdS6", "space_group": "C2/m", "property": "point defect", "of": {"defect": "interstitial Mg"}, "method": {"name": "r²SCAN supercell at one k-point, searched from several starting structures in PBEsol, corrected for its size, and set against HSE06's band edges", "program": "VASP 6.6.1, with our DFT code for the band edges and the permittivity, and pydefect 0.10.1 for the correction", "known_error": "This sort of defect wasn't checked systematically, but donors' levels deeper than 0.1 eV were 0.4 eV from measured ones on average, and anion vacancies' 0.6 eV; formation energies were 0.5 eV off for Schottky and Frenkel pairs, nearly all in halides, and a like calculation of neutral oxygen vacancies was 0.8 eV off."}, "notes": ["Charges from +2 to 0 were calculated, in a supercell of 48 atoms whose images lie 9.8 Å apart. There, at one mean-value k-point, away from Γ, VASP relaxed seven defect structures with PBEsol, and then, with r²SCAN, the best at each charge that the defect held. A relaxation stops, often at its first step in the second functional, once it is predicted to gain under 4 meV more in the first or 8 meV in the second, and that gain is counted. One that runs out of steps may have up to 50 meV left. The size correction (after Kumagai and Oba) uses a static permittivity of 16.6 to 16.9 by axis.", "Only its likeliest places were calculated, so a lower one may have been missed. Only the nearest neighbours are listed, so longer bonds may be left out. HSE06 often makes so wide a gap too narrow, by a few tenths of an eV or, in the widest, by over 2 eV, so levels may lie further from one edge or both than is given, and one just inside the true gap may be missed. The edges' error also passes into the formation energies of charged states, and of those with a shallow or localised carrier.", "The remaining notes are on the crystal's structure and ground state.", "The gap in r²SCAN is typically 20 to 30% too narrow, by our tests."], "caution": "Some of these results are doubtful; see the notes after them.", "values": {"host_band_gap_eV": 3.06, "stable_charges": [2, 1], "further_charges_may_be_stable": true, "transition_levels": [{"charges": "+2/+1", "above_valence_band_eV": null, "below_conduction_band_eV": null}], "formation_energy_with_fermi_level_at_valence_band_top_eV": {"+2": -0.12, "+1": null}, "formation_energy_with_fermi_level_in_mid_gap_eV": 2.95, "growth_for_these_energies": {"favours_the_defect": "most", "chemical_potentials_from_elements_at_0_K_eV": {"Mg": -1.74}, "in_equilibrium_with": ["the phases into which the crystal would decompose, in its place", "elemental Cd", "solid CdS from the Materials Project", "solid MgS from the Materials Project"]}, "opposite_growth": {"chemical_potentials_from_elements_at_0_K_eV": {"Mg": -3.35}, "in_equilibrium_with": ["the phases into which the crystal would decompose, in its place", "elemental S", "solid MgS from the Materials Project"], "adds_to_formation_energy_eV": 1.62}, "unpaired_electrons": {"+2": 0, "+1": 1}}, "structure": {"cell": {"a": 6.436, "b": 11.143, "c": 6.434, "beta": 109.52}, "sites": [["Mg", "2a", 0, 0, 0], ["Mg", "4g", 0, 0.3349, 0], ["Mg", "4h", 0, 0.1674, 0.5], ["Cd", "2d", 0, 0.5, 0.5], ["S", "4i", 0.244, 0, 0.7561], ["S", "8j", 0.2448, 0.1704, 0.2466]], "relaxed_in": "r²SCAN", "starting_structure": "a calculated one from the Alexandria database"}, "ground_state": {"method": "r²SCAN", "program": "our DFT code", "energy_above_hull_meV_per_atom": 26, "magnetic_order": "none"}, "notes_on_the_results": {"notes": ["Aligned by the mean electrostatic potential, HSE06's valence-band top lies 0.42 eV below r²SCAN's, and its conduction-band bottom 0.03 eV above r²SCAN's, whose gap is 2.62 eV with the supercell's settings. Unless it is said below, a deep level stays put while those edges move, so its depth changes by that edge's shift.", "It isn't known whether the defect can turn negative.", "At a charge of +2, it has 4 S at 2.30 to 2.34 Å, 1 Cd at 2.72 Å and 3 Mg at 2.77 Å. At a charge of +1 the defect has the localised electron. 44% of its orbital is on one Cd, with 7% on one Mg and 12% in all on two S nearby. The Cd's 6 bonds to S, of 2.47 to 3.10 Å, lengthen by between 0.02 and 0.30 Å. The Cd moves 0.20 Å relative to those neighbours. Farther out, one Mg at 2.72 Å moves most, by 0.34 Å.", "These energies put the crystal 26 meV per atom above its competing phases of other formulas, which is within the functional's error, so it is taken as level with them, which narrows the chemical potentials' range or fixes them. From its element at 0 K, whatever else that would form, it costs 1.73 eV less.", "The following capture's numbers are only for information, and aren't settled, since the energy of one of its two charges isn't. At a charge of +1 the defect can capture a hole from the valence-band top, which frees 2.00 eV. The atoms then move, by 3.4 amu^½ Å in mass-weighted distance, and give 0.73 eV to phonons, so the emission peaks at 1.27 eV. Of that relaxation, 0.24 eV is the correction for the cell's size, mostly for the ions' polarisation beyond it. The motion and its forces are only those within the cell. By the forces that set off that motion, the phonons' mean energy is 37 meV, and so the Huang–Rhys factor is 20. That makes the band 0.38 eV wide at half its height in the cold, and 0.49 eV at 300 K. The two states' parabolas cross 0.56 eV up, which is the classical barrier to capture without light. Any error in HSE06's gap passes into these energies.", "These further numbers aren't settled. By r²SCAN's own states, at +2, +1 and 0, without the trapped one, (+1/0) lies 0.14 eV below the conduction-band bottom.", "At a charge of +1 the electron is loosely trapped. In our tests such ones came out up to 1.1 eV deeper than in HSE06, so that charge's energy and levels aren't settled. Whether a charge more negative than +1 is stable isn't known, since that turns on an energy that this method can't give.", "These numbers aren't settled, and are only for information. With the Fermi level at the valence-band top, the formation energy came out at 1.89 eV at a charge of +1 and 4.93 eV or less at 0. A bound isn't a run's energy, but that of the next charge with a weakly bound carrier added. A localised carrier's energy is from an orbital of the distorted cell without it, and moves with its band edge from r²SCAN to HSE06. Counted from the valence-band top, the runs put the level (+2/+1) at 2.00 eV.", "With the Fermi level less than 0.06 eV above the valence-band top its energy is below zero, so it would form until it had pushed the Fermi level back."]}, "run_times": {"this_property": ["Our DFT code, r²SCAN single point (12 atoms, 36 k-points): 10 s on 4 vCPUs (AMD EPYC).", "Our DFT code, HSE06 single point with band energies (12 atoms, 36 k-points, bands at 3 k-points): 44 s on 16 vCPUs (AMD EPYC).", "Our DFT code, r²SCAN single point with band energies (12 atoms, 100 k-points, bands at 4 k-points): 17 s on 4 vCPUs (AMD EPYC).", "Our DFT code, r²SCAN DFPT Γ-point phonons, permittivity and Born charges with their ground state (12 atoms, 80 k-points, further k-points of its own for the field's response): 46 s on 16 vCPUs (AMD EPYC).", "pydefect, finite-size charge corrections, 13 runs: 2 to 4 s each on 4 vCPUs (AMD EPYC), summing to 37 s.", "Its runs, timed or not, include those on the perfect crystal, and any on an element, but not those behind its hull of competing phases."]}}